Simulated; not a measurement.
{"formula": "Zn2SiO4", "space_group": "I-42d", "property": "point defect", "of": {"defect": "interstitial Si"}, "method": {"name": "DD-RSH-CAM supercell at one k-point, with the atoms held where r²SCAN left them after a search in PBEsol, and corrected for its size", "program": "VASP 6.6.1, with our DFT code for the band gap and the permittivities, and pydefect 0.10.1 for the correction", "known_error": "This sort of defect wasn't checked systematically, but donors' levels deeper than 0.1 eV were 0.4 eV from measured ones on average, and anion vacancies' 0.2 eV."}, "notes": ["Charges from +4 to 0 were calculated, in a supercell of 56 atoms whose images lie 9.5 Å apart. There, at one mean-value k-point, away from Γ, VASP relaxed 19 defect structures with PBEsol, and then, with r²SCAN, the best at each charge that the defect held. A relaxation stops, often at its first step in the second functional, once it is predicted to gain under 4 meV more in the first or 8 meV in the second, and that gain is counted. One that runs out of steps may have up to 50 meV left. The size correction (after Kumagai and Oba) uses a static permittivity of 8.8 to 9.0 by axis.", "Only its likeliest places were calculated, so a lower one may have been missed. Only the nearest neighbours are listed, so longer bonds may be left out.", "In our tests on nine oxides of Zn, Cd or main-group metals, DD-RSH-CAM's gap was always wider than the measured one, by 0.7 eV on average. So this gap may be too wide, and levels may lie nearer one edge or both than is given.", "The remaining notes are on the crystal's structure and ground state.", "The measured crystal that matches it was made under high pressure, and may be only metastable at normal pressure.", "A real form can lie above another if it is made at high pressure or temperature. DFT can also misrank two forms, as r²SCAN puts rutile above anatase, and hcp Co above bcc.", "The gap in r²SCAN is typically 20 to 30% too narrow, by our tests."], "caution": "Some of these results are doubtful; see the notes after them.", "structure": {"cell": {"a": 7.013, "c": 6.441}, "sites": [["Zn", "8d", 0.3438, 0.25, 0.125], ["Si", "4a", 0, 0, 0], ["O", "16e", 0.0151, 0.693, 0.3921]], "relaxed_in": "r²SCAN", "starting_structure": "a measured one from the Crystallography Open Database"}, "values": {"host_band_gap_eV": 6.82, "stable_charges": [4, 2, 0], "further_charges_may_be_stable": true, "transition_levels": [{"charges": "+4/+2", "above_valence_band_eV": 4.01, "below_conduction_band_eV": 2.81}, {"charges": "+2/0", "above_valence_band_eV": 5.46, "below_conduction_band_eV": 1.36}]}, "ground_state": {"method": "r²SCAN", "program": "our DFT code", "energy_above_hull_meV_per_atom": 16, "magnetic_order": "none"}, "notes_on_the_results": {"notes": ["VASP then ran DD-RSH-CAM on five of the defect's structures and on the perfect cell, with the atoms held. Those are the states that were stable in r²SCAN or might become so, and the hybrid hasn't tested any other charge. The valence-band top is the perfect cell's highest level, moved by r²SCAN's step from its k-point to the true top, and the gap of 6.8 eV is DD-RSH-CAM's by our DFT code. DD-RSH-CAM's share of exact exchange falls from 100% at short range to 31% at long range, which is the inverse of the crystal's electronic permittivity, and is half way between at 0.3 Å.", "As the Fermi level rises through the gap, the defect's charge goes from +4 to +2, then 0. (+4/+2) lies 4.01 eV above the valence-band top and 2.81 eV below the conduction-band bottom. It takes more than one electron at once (negative U), and there the charge +3 lies 0.67 eV higher. (+2/0) lies 5.46 eV above the valence-band top and 1.36 eV below the conduction-band bottom. It takes more than one electron at once, but there the charge +1 lies 0.08 eV higher, so near that a negative U isn't shown. No negative state was found to be stable in the gap.", "Counting from the valence-band top, the study from r²SCAN's energies, in HSE06's gap of 4.7 eV, has (+4/+2) at 2.30 eV; (+2/0) at 4.02 eV. That puts (+4/+2) 2.43 eV and (+2/0) 0.72 eV below HSE06's conduction-band bottom.", "At a charge of +2, it has 3 O at 1.66 to 1.78 Å, and one Zn atom has moved 1.0 Å away from it. At a charge of 0, it has 2 O at 1.75 Å, and one Zn atom has moved 0.9 Å away from it. At a charge of +4, it has 4 O at 1.57 to 1.70 Å, and one Zn atom has moved 1.4 Å away from it.", "At a charge of +4, DD-RSH-CAM leaves a force of 0.9 eV/Å, net of any in the perfect cell, on an atom, so that state might gain up to some tenths of an eV by relaxing.", "At a charge of +4 at least one starting structure didn't settle, or rearranged the whole cell, and is left out. No run was made at a negative charge, since the search stops where PBEsol shows no level of the defect's own for more electrons, so such a state isn't ruled out.", "The remaining notes are on the crystal's structure and ground state.", "The crystal lies 16 meV per atom above another structure of this formula, a measured one (COD 9007627) in space group R-3."]}, "run_times": {"this_property": ["Our DFT code, r²SCAN DFPT permittivity and Born charges with their ground state (14 atoms, 4×4×4 k-mesh, further k-points of its own for the field's response): 10 s on 16 vCPUs (AMD EPYC).", "Our DFT code, RPA@r²SCAN dielectric matrix at one q-point with its ground state (14 atoms, 4 k-points, 661 empty bands, 150 eV screening cutoff): 16 s on 16 vCPUs (AMD EPYC).", "Our DFT code, DD-RSH-CAM single point (14 atoms, 32 k-points): 24 s on 16 vCPUs (AMD EPYC).", "Our DFT code, DD-RSH-CAM's screened stand-in single point with band energies (14 atoms, 32 k-points, bands at 1 k-point): 30 s on 16 vCPUs (AMD EPYC).", "Our DFT code, r²SCAN single point (14 atoms, 4×4×4 k-mesh): 8 s on 4 vCPUs (AMD EPYC).", "Our DFT code, HSE06 single point with band energies (14 atoms, 32 k-points, bands at 1 k-point): 18 s on 16 vCPUs (AMD EPYC).", "Our DFT code, r²SCAN single point with band energies (14 atoms, 5×5×5 k-mesh, bands at 4 k-points): 11 s on 4 vCPUs (AMD EPYC).", "Our DFT code, r²SCAN DFPT Γ-point phonons, permittivity and Born charges with their ground state (14 atoms, 4×4×4 k-mesh, further k-points of its own for the field's response): 22 s on 16 vCPUs (AMD EPYC).", "pydefect, finite-size charge corrections, 23 runs: 2 to 3 s each on 4 vCPUs, summing to 55 s.", "Its runs, timed or not, include those on the perfect crystal, and the semilocal search for the defect's structures."]}}